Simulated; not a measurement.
{"formula": "C4H10I3NOPb", "space_group": "P2_12_12_1", "property": "refractive index and optical absorption", "method": {"name": "r²SCAN+rVV10 by independent particles, moved to HSE06's gap, without excitons, local fields, phonons or spin–orbit coupling", "program": "dft", "known_error": "In our tests on 54 crystals with direct gaps over 1.2 eV, it missed the refractive index measured below the gap by 3% on average, while Abbe numbers were about a quarter too high, and absorption near the edge was often only half the measured."}, "notes": ["The onsets share the error of HSE06's gap. In our tests on 56 compounds of Tl, Pb or Bi, HSE06 without spin–orbit coupling missed the measured gap by 0.5 eV on average, and was usually too wide.", "If this is a halide perovskite, its gap with the coupling is far too narrow: in our tests by 0.5 eV with germanium, and in static cubic cells by 1.1 to 2.1 with tin and 1.5 with lead.", "Coordinates of k are in the reciprocal axes of the conventional cell.", "The remaining notes are on the crystal's structure and ground state.", "The gap in r²SCAN+rVV10 is typically 20 to 30% too narrow, by our tests.", "With spin–orbit coupling a gap in r²SCAN+rVV10 is usually too narrow, so it needn't be nearer the real one than the gap without."], "caution": "Some of these results are doubtful; see the notes after them.", "structure": {"cell": {"a": 8.175, "b": 8.691, "c": 16.327}, "sites": [["N", "4a", 0.2353, 0.1957, 0.3762], ["H", "4a", 0.0058, 0.2126, 0.318], ["H", "4a", 0.0195, 0.7936, 0.9152], ["H", "4a", 0.0534, 0.897, 0.8225], ["H", "4a", 0.0744, 0.1438, 0.7081], ["H", "4a", 0.0845, 0.547, 0.8455], ["H", "4a", 0.1169, 0.3569, 0.1961], ["H", "4a", 0.158, 0.1063, 0.2638], ["H", "4a", 0.1526, 0.4565, 0.2895], ["H", "4a", 0.2063, 0.2814, 0.4174], ["H", "4a", 0.2112, 0.0921, 0.4044], ["Pb", "4a", 0.0551, 0.7418, 0.521], ["C", "4a", 0.0544, 0.6489, 0.8086], ["C", "4a", 0.0856, 0.794, 0.8573], ["C", "4a", 0.1342, 0.2095, 0.3], ["C", "4a", 0.1832, 0.353, 0.2539], ["O", "4a", 0.147, 0.6474, 0.7349], ["I", "4a", 0.1686, 0.0038, 0.0776], ["I", "4a", 0.172, 0.5287, 0.0403], ["I", "4a", 0.2364, 0.7847, 0.3515]], "relaxed_in": "r²SCAN+rVV10", "starting_structure": "a measured one from the Crystallography Open Database"}, "values": {"refractive_index_at_long_wavelengths": 2.05, "electronic_permittivity": 4.21, "refractive_index_at_589_nm": 2.15, "refractive_index_at_589_nm_by_polarisation": {"along a": 2.2, "along b": 2.16, "along c": 2.07}, "birefringence_at_long_wavelengths": 0.106, "birefringence_at_589_nm": 0.132, "abbe_number": 15, "onset_of_direct_absorption_at_1_per_μm_eV": 4.11, "onset_above_band_gap_eV": 0.28, "onset_of_direct_absorption_at_10_per_μm_eV": 4.15, "direct_absorption_at_589_nm_per_μm": 0, "efficiency_of_an_ideal_solar_cell_0.5_μm_thick_by_direct_absorption_percent": 0.0}, "ground_state": {"method": "r²SCAN+rVV10", "program": "dft", "energy_above_hull_meV_per_atom": 119, "magnetic_order": "none"}, "notes_on_the_results": {"notes": ["Every transition is moved up by 0.44 eV, which makes the least direct gap 4.11 eV, as in HSE06. The band gap in HSE06 is 3.83 eV, and without phonons nothing is absorbed between the two.", "The transition across r²SCAN+rVV10's least direct gap, at a point near k = (0.33, 0, 0), is weak: its Kane energy 2|p|²/m is 0.02 eV, as a mean over polarisations (0.00 along a, 0.02 along b and 0.04 along c). The first transition at that point whose mean Kane energy is 1 eV or more lies 0.24 eV higher. But absorption is strong just above that gap, so the transition across the least direct gap doesn't describe the edge.", "The polarisations' onsets lie close together: their spread, from where one reaches 1 per μm to where all do, is 0.07 eV.", "Up to 11 eV, the mean ε₂, smoothed by 0.1 eV, has peaks of 11 at 4.9 eV and 3.8 at 7.9 eV.", "Local fields would lower the index and the absorption most for light polarised perpendicular to its chains. If p, d or f levels of Pb and I form a band edge, spin–orbit coupling mixes them, which can brighten a weak or forbidden transition, though not one that parity forbids.", "Spin–orbit coupling, which is left out, narrows the least direct gap by 0.92 eV, and may move the onsets by as much. A solar cell's efficiency could be far from this one.", "The remaining notes are on the crystal's structure and ground state.", "The ground state's band edges weren't searched for again with spin–orbit coupling, so its gap with that may be too wide."]}, "run_times": {"this_property": ["HSE06 single point with band energies (80 atoms, 4 k-points, bands at 9 k-points): 67 s on 32 vCPUs (AMD EPYC).", "r²SCAN+rVV10 single point with independent-particle optics (80 atoms, 18 k-points, 447 bands, k·p interpolation between the k-points): 4.8 min on 16 vCPUs (Intel Xeon).", "r²SCAN+rVV10 single point with independent-particle optics (80 atoms, 18 k-points, 1 k-point for the optics, 138 empty bands): 70 s on 16 vCPUs (Intel Xeon).", "Together these used 2.2 vCPU-hours."]}}